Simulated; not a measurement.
{"formula": "C17H13F4NOS", "space_group": "P-1", "property": "refractive index and optical absorption", "method": {"name": "r²SCAN+rVV10 by independent particles, moved to HSE06's gap, without excitons, local fields, phonons or spin–orbit coupling", "program": "dft", "known_error": "In our tests on three crystals of molecules or rare-gas atoms the refractive index was 6 to 9% too high, partly because their relaxed cells are denser than the measured ones."}, "notes": ["Local fields, which are strong in a molecule or a molecular ion, would lower the index most along its bonds, and can halve the birefringence, though they hardly changed a carbonate's.", "The onsets rest on HSE06's gap, which is too narrow in such crystals, and leave out excitons, which lower a real edge and so take back much of that error, or reverse it. In our two tests, that gap lay 0.3 and 0.4 eV above the measured edge of absorption.", "Coordinates of k are in the reciprocal axes of the conventional cell.", "The remaining notes are on the crystal's structure and ground state.", "In a crystal of molecules, the gap in r²SCAN+rVV10 was typically 35 to 45% narrower than by G₀W₀ in our tests."], "structure": {"cell": {"a": 6.134, "b": 9.685, "c": 12.724, "alpha": 82.56, "beta": 80.97, "gamma": 72.19}, "sites": [["C", "2i", 0.0278, 0.0827, 0.313], ["C", "2i", 0.0354, 0.8777, 0.2186], ["C", "2i", 0.0663, 0.0283, 0.7017], ["C", "2i", 0.0824, 0.8125, 0.6039], ["C", "2i", 0.2067, 0.7809, 0.9893], ["C", "2i", 0.196, 0.4271, 0.1003], ["C", "2i", 0.2102, 0.4804, 0.1943], ["C", "2i", 0.2267, 0.0937, 0.2473], ["C", "2i", 0.236, 0.889, 0.1537], ["C", "2i", 0.2504, 0.3295, 0.5707], ["C", "2i", 0.3287, 0.9978, 0.1701], ["C", "2i", 0.3747, 0.6311, 0.823], ["C", "2i", 0.3771, 0.1964, 0.6365], ["C", "2i", 0.3898, 0.6858, 0.9161], ["C", "2i", 0.3984, 0.3451, 0.0457], ["C", "2i", 0.4229, 0.4529, 0.2317], ["C", "2i", 0.432, 0.278, 0.9448], ["H", "2i", -0.0001, 0.2739, 0.3879], ["H", "2i", 0.0382, 0.2052, 0.796], ["H", "2i", 0.0669, 0.8671, 0.5232], ["H", "2i", 0.0308, 0.4488, 0.0716], ["H", "2i", 0.0681, 0.7331, 0.024], ["H", "2i", 0.0543, 0.5438, 0.2386], ["H", "2i", 0.1287, 0.8876, 0.9486], ["H", "2i", 0.2105, 0.6524, 0.7931], ["H", "2i", 0.2664, 0.7628, 0.6098], ["H", "2i", 0.3046, 0.1771, 0.2564], ["H", "2i", 0.3447, 0.2172, 0.7208], ["H", "2i", 0.4305, 0.4972, 0.3045], ["H", "2i", 0.4382, 0.8219, 0.3886], ["O", "2i", 0.2883, 0.2872, 0.8849], ["N", "2i", 0.3371, 0.7964, 0.0719], ["S", "2i", 0.3178, 0.0326, 0.6139], ["F", "2i", 0.0195, 0.3557, 0.5875], ["F", "2i", 0.2952, 0.4494, 0.5946], ["F", "2i", 0.3139, 0.3199, 0.4652], ["F", "2i", 0.478, 0.9887, 0.8909]], "relaxed_in": "r²SCAN+rVV10", "starting_structure": "a measured one from the Crystallography Open Database"}, "values": {"refractive_index_at_long_wavelengths": 1.79, "electronic_permittivity": 3.19, "refractive_index_at_589_nm": 1.84, "refractive_index_at_589_nm_by_polarisation": {"at 46° from b": 1.62, "at 31° from a": 1.87, "at 50° from c": 2.0}, "birefringence_at_long_wavelengths": 0.328, "birefringence_at_589_nm": 0.38, "abbe_number": 20, "onset_of_direct_absorption_at_1_per_μm_eV": 3.91, "onset_above_band_gap_eV": 0.08, "onset_of_direct_absorption_at_10_per_μm_eV": 4.07, "direct_absorption_at_589_nm_per_μm": 0, "efficiency_of_an_ideal_solar_cell_0.5_μm_thick_by_direct_absorption_percent": 0.1}, "ground_state": {"method": "r²SCAN+rVV10", "program": "dft", "energy_above_hull_meV_per_atom": 238, "magnetic_order": "none"}, "notes_on_the_results": {"notes": ["Every transition is moved up by 0.79 eV, which makes the least direct gap 3.89 eV, as in HSE06. The band gap in HSE06 is 3.83 eV, and without phonons nothing is absorbed between the two.", "The transition across r²SCAN+rVV10's least direct gap, at the zone-boundary point k = (0, 0.5, 0.5), is weak: its Kane energy 2|p|²/m is 0.12 eV, as a mean over polarisations. The first transition at that point whose mean Kane energy is 1 eV or more lies 0.60 eV higher.", "Some polarisation reaches 1 per μm at 3.89 eV, and at 4.62 eV all of them do, a spread of 0.74 eV. The first polarisation lies at 20° from b and the last at 30° from c, 89° apart. In between, the strongest absorption falls back to 0.00 per μm, at 4.41 eV.", "Up to 11 eV, the mean ε₂, smoothed by 0.1 eV, has 7 peaks, of which the lowest in energy and the most prominent are 0.98 at 4.1 eV, 3.5 at 4.8 eV, 3.6 at 5.2 eV and 1.7 at 8.7 eV.", "The remaining notes are on the crystal's structure and ground state.", "Its volume ends 6% smaller than in the measured structure from which it began. The calculation leaves out thermal and zero-point expansion."]}, "run_times": {"this_property": ["HSE06 single point with band energies (74 atoms, 12 k-points, bands at 7 k-points): 42 s on 32 vCPUs (Intel Xeon).", "r²SCAN+rVV10 single point with independent-particle optics (74 atoms, 24 k-points, 12-point k-mesh for the optics, 300 bands, k·p interpolation between the k-points): 40 s on 16 vCPUs (AMD EPYC).", "r²SCAN+rVV10 single point with independent-particle optics (74 atoms, 24 k-points, 1 k-point for the optics, 102 empty bands): 43 s on 16 vCPUs (Intel Xeon).", "Together these used 45 vCPU-minutes."]}}